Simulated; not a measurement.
{"formula": "Hg2GeF8", "space_group": "C2/m", "property": "band gap", "method": {"name": "HSE06, without phonons or spin–orbit coupling, but for the values that name the coupling", "program": "dft", "known_error": "In our tests on 31 oxides and halides of Zn, Cd, Ga, In, Ge, Sn or Sb, HSE06's gap was nearly always narrower than the measured one, by 0.55 eV on average."}, "notes": ["HSE06's band edges were sought on its k-mesh, at points where the ground state's bands lie at or near their edges, and where its own levels pointed to a narrower gap. So a place that symmetry doesn't fix is usually taken from those bands, and is only rough.", "The change that spin–orbit coupling makes to the gap is from HSE06 made self-consistent with it.", "Coordinates of k are in the reciprocal axes of the conventional cell."], "values": {"band_gap_eV": 3.47, "gap_type": "indirect", "valence_top_at": "near k = (0.92, 0, −0.33)", "conduction_bottom_at": "Γ", "least_direct_gap_eV": 4.02, "least_direct_gap_at": "Γ", "band_gap_with_spin_orbit_eV": 3.34, "least_direct_gap_with_spin_orbit_eV": 3.82}, "structure": {"cell": {"a": 9.287, "b": 7.39, "c": 4.561, "beta": 109.12}, "sites": [["Hg", "4i", 0.3384, 0, 0.6415], ["Ge", "2a", 0, 0, 0], ["F", "4i", 0.1172, 0, 0.7601], ["F", "4i", 0.4071, 0, 0.196], ["F", "8j", 0.1234, 0.1709, 0.2428]], "relaxed_in": "r²SCAN", "starting_structure": "a calculated one from the Alexandria database"}, "ground_state": {"method": "r²SCAN", "program": "dft", "energy_above_hull_meV_per_atom": 9, "band_gap_eV": 2.18, "band_gap_with_spin_orbit_eV": 2.05, "magnetic_order": "none"}, "run_times": {"this_property": ["HSE06 single point with band energies, 2 runs (11 atoms): 11 s (36 k-points, bands at 1 k-point) and 15 s (75 k-points, bands at 4 k-points) on 16 vCPUs (Intel Xeon).", "HSE06+SOC single point with band energies (11 atoms, 36 k-points, bands at 1 k-point): 84 s on 16 vCPUs (Intel Xeon).", "Together these used 29 vCPU-minutes."]}}